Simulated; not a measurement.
{"formula": "Sc3PdPt2", "space_group": "P-3m1", "property": "optical response and colour of a metal", "method": {"name": "r²SCAN", "program": "dft", "known_error": "In our tests on 21 metals, its reflectance near 633 nm missed the measured one by 4 percentage points in the median, but by 19 to 28 in copper, TiN and AuAl₂, and in an earlier test by 38 in VN."}, "notes": ["The spectrum is that of independent particles, without local fields or spin–orbit coupling. The free electrons' damping isn't calculated, but taken as 0.1 eV. The transitions between bands are smeared by 0.1 eV, and their lifetimes, which would smooth peaks and dips, are left out.", "A reflectance is a flat surface's at normal incidence, and the colour is that of its mirror reflection in daylight. They and ε are means over polarisations. The film is free-standing and has that mean ε, and the sunlight is AM1.5G. The sphere is far smaller than the wavelength, and a value for a range is a mean over photon energy. The dip is the lowest clear local minimum from 390 to 750 nm, and its place is only rough.", "The lowest plasmon is taken as the first energy at which ε₁ rises through zero with an ε₂ under 2, or under 5 if that zero is sharp. The strongest peak of energy loss can lie far higher. Over 8 eV ε₁ often grazes zero, so the plasmon can be many eV wide, and another zero could have counted. Its energy hasn't been tested against measurement."], "values": {"unscreened_plasma_energy_of_free_electrons_eV": 5.97, "polarisation_of_plasmon_and_onset": "none, as they are those of the mean ε", "lowest_plasmon_eV": 11.46, "interband_onset_eV": null, "reflectance_percent": {"450 nm": 18, "550 nm": 52, "633 nm": 59, "650 nm": 62}, "permittivity_at_633_nm": {"ε1": -5.5, "ε2": 6.8}, "dip_in_reflectance": {"wavelength_nm": 440, "reflectance_percent": 17}, "interband_ε2": {"0.5 eV": 61, "0.75 eV": 22, "1 eV": 15, "1.25 eV": 13, "1.5 eV": 8.4, "2 eV": 6.4, "3 eV": 3.3, "5 eV": 18}, "plasmonic_quality_−ε1/ε2_at_633_nm": 0.82, "colour_CIELAB": {"L*": 76, "a*": -6, "b*": 38, "C*": 38}, "sunlight_absorbed_by_an_opaque_piece_percent": 36, "daylight_through_a_10_nm_film_percent": 53, "width_of_hyperbolic_range_eV": 0.0, "absorption_of_a_small_sphere_in_water_um2_per_um3": {"400 to 700 nm": 32, "700 to 1350 nm": 5.4}, "mean_interband_ε2_from_800_to_2500_nm": 20}, "structure": {"cell": {"a": 4.645, "c": 5.694}, "sites": [["Sc", "1a", 0, 0, 0], ["Sc", "2d", "1/3", "2/3", 0.3303], ["Pd", "1b", 0, 0, 0.5], ["Pt", "2d", "1/3", "2/3", 0.8237]], "relaxed_in": "r²SCAN", "starting_structure": "a calculated one from the Alexandria database"}, "ground_state": {"method": "r²SCAN", "program": "dft", "energy_above_hull_meV_per_atom": 0, "magnetic_order": "none"}, "notes_on_the_results": {"notes": ["The free electrons' plasma energy is 5.97 eV (5.9 across c and 6.0 along c). The mean ε₁ first rises through zero at 2.63 eV, but with an ε₂ of 3.4 that is too damped to count as a plasmon. With such a loss a zero counts only if its width is under a fifth of its energy, and this one's width is 0.54 eV. The lowest zero that is sharp, or has little loss, is the plasmon at 11.46 eV. By axis, the lowest plasmons are: none under 8 eV (a zero at 2.62 eV is too damped) across c and 2.65 eV along c.", "Up to 8 eV, the mean ε₂ of the transitions between bands has a local peak of 20 at 4.8 eV. It is already over 1 at 0.3 eV, the lowest energy that is looked at, so no onset is given. A clear window, in which it stays under 1 just above the plasmon, is looked for only where the plasmon lies under 5 eV.", "At 633 nm, depending on the polarisation, it reflects 60% across c and 57% along c, a contrast of 3 points.", "Between 0.5 and 5 eV, a small sphere of it in water absorbs with its most prominent peak at 2.47 eV, where its cross-section for each volume is 54 μm² per μm³ and ε is −1.8 + 4.1i for the polarisation that absorbs most. The sphere's plasmon needs ε₁ near −3.5 and a small ε₂."]}, "run_times": {"this_property": ["r²SCAN single point with independent-particle optics (6 atoms, 800 k-points, 107 bands, k·p interpolation between the k-points): 66 s on 4 vCPUs (AMD EPYC)."]}}